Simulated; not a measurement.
{"formula": "SrPt2CuSi2", "space_group": "P-3m1", "property": "Bader charges", "method": {"name": "r²SCAN, with Bader's analysis of the density", "program": "our DFT code", "known_error": "In our tests on over 100 crystals, our DFT code's and VASP's mean charges of an element differed by 0.01 e in the median, and by about 0.3 e at most, in perchlorates, where our DFT code's match a calculation with all the electrons."}, "notes": ["A Bader charge is not an oxidation state: in a salt it's usually smaller, and in an alloy it also counts how the atoms share the space.", "Our own script averages the atoms' charges, and gives any maximum of the density on a bond between two like atoms of a non-metal or metalloid to those atoms.", "Electrons between the atoms, as in an electride, count as an atom's unless the density has a maximum there.", "The values leave out spin–orbit coupling."], "values": {"mean_charges_e": {"Sr": 1.44, "Pt": -1.74, "Cu": 0.31, "Si": 0.87}, "mean_basin_volumes_Å3": {"Sr": 18.8, "Pt": 25.7, "Cu": 11.2, "Si": 13.8}}, "structure": {"cell": {"a": 4.159, "c": 7.279}, "sites": [["Sr", "1a", 0, 0, 0], ["Pt", "2d", "1/3", "2/3", 0.3253], ["Cu", "1b", 0, 0, 0.5], ["Si", "2d", "1/3", "2/3", 0.6774]], "relaxed_in": "r²SCAN", "starting_structure": "a calculated one from the Alexandria database"}, "ground_state": {"method": "r²SCAN", "program": "our DFT code", "energy_above_hull_meV_per_atom": 46, "magnetic_order": "none"}, "run_times": {"this_property": ["Our DFT code, r²SCAN single point with Bader charges (6 atoms, 972 k-points): 14 s on 4 vCPUs (AMD EPYC)."]}}